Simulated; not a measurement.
{"formula": "CuInS2", "space_group": "R3m", "property": "relaxed structure and formation energy", "method": {"name": "r²SCAN", "program": "dft", "known_error": "On compounds other than oxides and halides in our tests, it missed measured formation enthalpies by 0.06 eV per atom and volumes by 1.6% on average. Its competing phases and elements may have used any of our builds. Put on one zero, their energies agreed within 0.13 meV per atom in nine of ten, but about one magnetic run in fifty ended in another state."}, "notes": ["A learned potential took the relaxation's first steps, and DFT finished it. No distortion of lower symmetry was looked for, except any that an order of spins or orbitals brings, so the crystal may be unstable against one.", "The hull is built from a list of measured and predicted phases of these elements, in the same method. Most of those were relaxed by a learned potential and then loosely by DFT, which in a few left the potential's cell as it was.", "In our tests the cohesive energies of 22 transition metals missed by 0.4 eV per atom on average, and a compound carries its elements' errors in proportion.", "A label such as S1 counts that element's sites, in the structure's order.", "The formation energy is relative to fcc Cu, tetragonal In and orthorhombic S₈.", "The relaxed crystal is itself among the listed phases, one from the Materials Project.", "r²SCAN puts Cu's and Ag's filled d levels too high, so such a compound's gap is typically 0.6 to 1.1 eV too narrow, and can close."], "caution": "Some of these results are doubtful; see the notes after them.", "values": {"formation_energy_eV_per_atom": -0.57, "energy_above_hull_meV_per_atom": 70, "cohesive_energy_eV_per_atom": 3.62, "band_gap_eV": 0.42, "gap_is_direct": false, "least_direct_gap_eV": 0.5, "density_g_per_cm3": 5.13, "volume_Å3_per_atom": 19.61, "magnetic_order": "none", "dimensions_of_bonding": 3, "is_polar": true, "nearest_neighbours_Å": {"Cu–S": 2.28, "In–S": 2.55}, "neighbours": {"Cu": "4 S (1 at 2.28 and 3 at 2.36 Å) and 1 In at 2.58 Å [CuS₄ tetrahedron]", "In": "6 S (3 at 2.55 and 3 at 2.85 Å) and 1 Cu at 2.58 Å", "S1": "3 Cu at 2.36 Å and 3 In at 2.85 Å", "S2": "1 Cu at 2.28 Å and 3 In at 2.55 Å"}, "shortest_distances_of_other_pairs_Å": {"Cu–Cu": 3.85, "In–In": 3.85}, "lowest_mixture_of_other_formulas": [{"formula": "CuIn5S8", "space_group": "F-43m", "share_of_atoms": 0.5, "formation_energy_eV_per_atom": -0.738, "structure_is_from": "the Materials Project"}, {"formula": "Cu2InS3", "space_group": "Fdd2", "share_of_atoms": 0.429, "formation_energy_eV_per_atom": -0.535, "structure_is_from": "Alexandria"}, {"formula": "Cu", "share_of_atoms": 0.071}], "energy_above_that_mixture_meV_per_atom": 28}, "measured": ["Measured on CuInS2 (I-42d): band gap 1.56 eV.", "Measured on CuInS2 (chalcopyrite, I-42d): band gap 1.5 eV (298 K).", "Measured on CuInS2 (tetragonal, I-42d): band gap 1.5 eV (direct).", "Measured on CuInS2 (chalcopyrite, I-42d): band gap 1.55 eV.", "Measured on CuInS2 (chalcopyrite, I-42d): band gap 1.5 eV.", "Measured on CuInS2 (chalcopyrite, I-42d): density 4.75 g/cm³.", "Measured on InCuS2 (I-42d): formation enthalpy -222 kJ/mol (give or take 0.034, from 902 to 1,110 K, by Knudsen-cell mass spectrometry).", "Measured on CuInS2 (I-42d): formation enthalpy -221.7 kJ/mol.", "Measured on InCuS2 (I-42d): volume 21.04 Å³/atom (diffraction).", "Measured on InCuS2 (I-42d): volume 21.22 Å³/atom (diffraction)."], "structure": {"cell": {"a": 3.846, "c": 18.364}, "sites": [["Cu", "3a", 0, 0, 0], ["In", "3a", 0, 0, 0.1404], ["S", "3a", 0, 0, 0.3767], ["S", "3a", 0, 0, 0.8758]], "relaxed_in": "r²SCAN", "before_relaxation": {"source": "a calculated one from the Alexandria database", "space_group": "R3m", "cell": {"a": 3.887, "c": 18.513}, "sites": [["Cu", "3a", 0, 0, 0], ["In", "3a", 0, 0, 0.1408], ["S", "3a", 0, 0, 0.3759], ["S", "3a", 0, 0, 0.8758]]}}, "notes_on_the_results": {"notes": ["With a gap as narrow as this crystal's, r²SCAN can put the wrong valley lowest, as it does in Ge.", "Through its 4 S, Cu shares a face with 1 In, and corners with 6 Cu (Cu–S–Cu 109°) and 9 In. Through its 6 S, In shares a face with 1 Cu, edges with 6 In, and corners with 9 Cu.", "The crystal lies 70 meV per atom above another structure of this formula, a measured one (COD 9009929) in space group I-42d. That structure has a formation energy of −0.640 eV per atom and 21.2 Å³ per atom, and is listed with 8 atoms in its primitive cell. On its own mesh of k-points, that structure's gap is 0.4 eV in r²SCAN (a full calculation, which looks between those k-points, may find it up to 1 eV narrower, or closed).", "No moments survive from a start with parallel spins.", "The band gap is indirect, from the zone-boundary point k = (0, 0, 1.5) to Γ. The least direct gap lies at Γ. Here k is in the reciprocal axes of the conventional cell."]}, "run_times": {"relaxation_and_ground_state": ["The learned potential PET-MAD, first guess at the structure, which DFT may not use (4 atoms): 9 s on 4 vCPUs (AMD EPYC).", "r²SCAN single point, 3 runs (4 atoms): from 6 s (108 k-points, spin-polarised) to 7 s (500 k-points) on 4 vCPUs (AMD EPYC), summing to 20 s.", "r²SCAN relaxation (4 atoms, 256 k-points, 6 steps): 10 s on 4 vCPUs (AMD EPYC).", "r²SCAN single point with band energies, 2 runs (4 atoms, 256 k-points): 6 s (bands at 14 k-points) and 11 s (bands at 155 k-points) on 4 vCPUs (AMD EPYC).", "Together these used 3.7 vCPU-minutes."]}}